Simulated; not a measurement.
{"property": "hyperfine couplings of a paramagnetic defect, as ESR and ENDOR would see them", "host": "bixbyite In₂O₃", "formula": "In2O3", "defect": "Ga on a site of In next to a vacancy of In", "symbol": "Ga_In–v_In", "charge": 0, "spin_S": "1/2", "lies_on": "site 2 of In's 2 kinds (6 O at a mean 2.19 Å in the crystal) and site 2 of In's 2 kinds (6 O at a mean 2.19 Å in the crystal)", "method": "Every coupling is calculated by DFT, and not measured, in the plane-wave PAW program VASP 6.6.1 (a patched build), with the tensors as in Szász, Hornos, Marsman and Gali (Phys. Rev. B 88, 075202). Each is under its method's name: the screened hybrid HSE06; DD-PBE0, an unscreened hybrid with a share of 1/ε∞ = 0.232 of exact exchange (with ε∞ from r²SCAN in our DFT code); the meta-GGA r²SCAN; or the GGA PBEsol. With less exact exchange a trapped carrier tends to spread further. The cell has 160 sites, on r²SCAN's lattice from our DFT code, with the Γ point alone, a cutoff of 405 eV and the PAW files Ga_d_GW, In_d and O. The starting structure and the spin came from an earlier search over sites, shapes and spins, in r²SCAN and HSE06 in our DFT code. HSE06 relaxed it at that spin, aiming at forces under 0.05 eV/Å. Each method was then made self-consistent at that one structure and spin, from HSE06's orbitals. The contact term includes VASP's perturbative term for the core's polarisation at O, which VASP finds with a GGA's potential in every method. It leaves out the frozen core's polarisation at Ga and In. The calculation is scalar-relativistic, with no spin–orbit coupling, and so has no g shift and no orbital term. It has no vibrations either. Nuclear spins, moments and abundances are from EasySpin's table, after Stone (IAEA INDC(NDS)-0658 and 0650).", "lab_check": "For nuclei other than transition-metal guests' own, the method passed its check against 73 measured couplings of 45 centres: HSE06's median error in a coupling's size was 7%, with 65 within 30%. DD-PBE0's was 7%, r²SCAN's 10% and PBEsol's 19%. HSE06's median error in 16 measured quadrupole couplings' sizes was 8%, and 58 of 71 centres had the point group of their source's model. Signs weren't checked, and many of the measured values were read from abstracts or from others' tables. Another 8 measured centres have no finished calculation.", "known_error": "In tests in HSE06 on a few centres, the largest coupling of the atom with the most spin changed by up to 7% in a cell twice as large (5 centres, in SiC, AlN, Si₃N₄ and HfO₂), by up to 3% with a higher cutoff and finer grids (9 centres), and by under 1% when relaxed further (10). In the first two of those tests, weaker couplings changed by up to 11% and 6%. All of those were at the Γ point. For five more centres in smaller cells of InGaZnO₄, In₂O₃ and ZnO, three of them at a mean-value point, the higher cutoff and finer grids changed none by over 4%. In narrower gaps the spin reaches further, and the errors are larger: for Se⁺ in Si, in PBEsol, 512 sites on a mesh changed the nearest Si's coupling by about 20%, and a weaker one by over a factor of two. Each PAW file was tested on a few small radicals or free ions, against all-electron X2C in PySCF in the same functional, with the coupling's operator by our own code. Each isotope below has VASP's error in a for the worst test with s-like spin, and for the worst with pure p or d spin, whose a comes from polarisation alone, where there was such a test. Those errors are percentages of the all-electron HSE06 value, and a positive one lies on the side away from zero. With p or d spin, much of r²SCAN's and PBEsol's difference from HSE06 in a is this error in the core's treatment, so b and the atoms' spins compare the functionals more fairly. The field gradients weren't tested in that way. Quadrupole couplings of B, Zn, Ga, Ge and In may be somewhat off. Searching 61 defects again, with three times the random moves, found a lower state at 7 of their 183 stable charges (4%).", "definitions": "Couplings are for H = S·A·I, with the state's whole spin S, and include the sign of the isotope's magnetic moment. The isotropic part a is the contact term. The axial part b is half of the dipolar principal value of largest size, so an axial tensor has a + 2b along its axis and a − b across it. At g = 2, 28.0 MHz splits a line by 1 mT. Vzz is the electric field gradient's principal value of largest size, and η is |Vxx − Vyy|/|Vzz|. In the methods other than HSE06, b and Vzz are from the principal values whose axes lie nearest to HSE06's. An atom's spin is the net spin, in electrons, of all the space that is nearer to it than to any other atom, so a vacancy's is shared among its neighbours. The parts by angular momentum are those within its PAW sphere, which misses much of a diffuse orbital and can take in some of a neighbour's. Places are in Å from the defect's middle. They and the axes are in the Cartesian frame of the primitive cell below. A small v is a vacancy.", "structure_in_HSE06": {"in_words": "One Ga lies on a 6-fold site of In, with 5 O at 1.88 to 2.12 Å. A 6-fold site of In is empty, 3.52 Å from the Ga. Of the host's other atoms, these have drawn together: O–O from 2.96 to 1.31 Å. Of the host's other atoms, these have drawn apart: In–O from 2.23 to 3.12 Å.", "atoms_as_element_x_y_z_spin": ["Ga 0.11 -1.16 1.32 0.00", "O 1.66 0.76 -0.87 0.50", "O -1.14 -0.49 0.08 0.01", "O -0.81 -2.58 2.18 0.00", "O 1.68 1.64 -1.84 0.46", "O 1.31 -2.34 0.26 0.00", "O 1.66 -0.33 2.30 0.00", "O -0.94 0.10 2.67 0.00", "O -1.33 2.71 -2.64 0.01", "O -1.00 -0.31 -3.06 0.00", "O -1.01 2.63 0.43 0.00"]}, "spin_on_all_atoms_by_element": {"HSE06": {"Ga": 0.0, "In": 0.0, "O": 1.0}, "DD-PBE0": {"Ga": 0.0, "In": 0.0, "O": 1.0}, "r²SCAN": {"Ga": 0.0, "In": -0.01, "O": 1.01}, "PBEsol": {"Ga": 0.0, "In": 0.0, "O": 1.0}}, "isotopes": {"⁶⁹Ga": {"I": "3/2", "γ/2π_MHz/T": 10.248, "Q_barn": 0.171, "natural_abundance_percent": 60.108, "tests_on_radicals": {"with s-like spin": {"all_electron_a_in_HSE06_MHz": 1783, "VASP's_error_percent": {"HSE06": -1, "r²SCAN": -3, "PBEsol": 0}}, "with pure p spin": {"all_electron_a_in_HSE06_MHz": -310, "VASP's_error_percent": {"HSE06": 22, "r²SCAN": 31, "PBEsol": 5}}, "VASP's_error_in_b_in_HSE06_percent": -2}}, "¹⁷O": {"I": "5/2", "γ/2π_MHz/T": -5.774, "Q_barn": -0.0256, "natural_abundance_percent": 0.038, "tests_on_radicals": {"with s-like spin": {"all_electron_a_in_HSE06_MHz": -275, "VASP's_error_percent": {"HSE06": 3, "r²SCAN": 15, "PBEsol": 6}}, "with pure p spin": {"all_electron_a_in_HSE06_MHz": -58.8, "VASP's_error_percent": {"HSE06": 5, "r²SCAN": 69, "PBEsol": 19}}, "VASP's_error_in_b_in_HSE06_percent": 2}}, "¹¹⁵In": {"I": "9/2", "γ/2π_MHz/T": 9.386, "Q_barn": 0.77, "natural_abundance_percent": 95.71, "tests_on_radicals": {"with s-like spin": {"all_electron_a_in_HSE06_MHz": 3007, "VASP's_error_percent": {"HSE06": -3, "r²SCAN": 0, "PBEsol": 1}}, "with pure p spin": {"all_electron_a_in_HSE06_MHz": -489, "VASP's_error_percent": {"HSE06": -3, "r²SCAN": 2, "PBEsol": -2}}, "VASP's_error_in_b_in_HSE06_percent": 0}}}, "about_the_shells": "No symmetry was imposed on the runs. The approximate point group has those of the crystal's operations that keep the nearby atoms within 0.07 Å (0.2 Å in a flexible network, if its bonds match), and the main spins and their couplings within 15%, in HSE06 or on a mesh if one was run. Spins and tensors are averaged over it, since the supercell and its k-point often have less symmetry than the defect. Where they split like nuclei by more than that, the group found is too low. A shell is the nuclei of one element that lie about as far from the defect's middle and whose principal values match within about 5% of the largest, by symmetry or by chance. Its values are their mean, and its place, neighbours and axis are those of one of them. Only the defect's own atoms, those with the most spin and the most strongly coupled are given, and none that lies nearly as close to the defect's image in the next cell. The values are for one frozen structure, whose spin can be gathered on fewer atoms than ESR finds. A real centre that hops or tunnels between like distortions shows their average, and one on another of the host's sites may differ.", "approximate_point_group": "C1", "shells": [{"nucleus": "⁶⁹Ga", "count": 1, "role": "the defect's own", "place_Å": "0.11 -1.16 1.32", "from_the_nearest_atom_with_the_most_spin_Å": 3.3, "neighbours": "5 O at 1.88 to 2.12 Å", "spin_on_each_atom": {"HSE06": 0.0, "DD-PBE0": 0.0, "r²SCAN": 0.0, "PBEsol": 0.0}, "isotropic_a_MHz": {"HSE06": -1.52, "DD-PBE0": -1.49, "r²SCAN": -2.45, "PBEsol": -2.93}, "axial_b_MHz": {"HSE06": 0.3, "DD-PBE0": 0.3, "r²SCAN": 0.26, "PBEsol": 0.27}, "principal_values_in_HSE06_MHz": [-1.83, -1.82, -0.93], "axis_of_b_in_HSE06": "-0.49 -0.56 0.67", "quadrupole_coupling_eQVzz/h_MHz": {"HSE06": -15.0, "DD-PBE0": -14.9, "r²SCAN": -14.0, "PBEsol": -13.4}, "η_in_HSE06": 0.26}, {"nucleus": "¹⁷O", "count": 1, "role": "the one with the most spin in HSE06", "place_Å": "1.66 0.76 -0.87", "neighbours": "1 O at 1.31 Å and 2 In at 2.45 to 2.49 Å", "spin_on_each_atom": {"HSE06": 0.497, "DD-PBE0": 0.495, "r²SCAN": 0.482, "PBEsol": 0.459}, "spin_in_its_sphere_in_HSE06": {"s": 0.009, "p": 0.414}, "isotropic_a_MHz": {"HSE06": -51.8, "DD-PBE0": -49.5, "r²SCAN": -74.2, "PBEsol": -26.8}, "core's_part_of_a_in_HSE06_MHz": 72.6, "axial_b_MHz": {"HSE06": -86.9, "DD-PBE0": -86.6, "r²SCAN": -84.4, "PBEsol": -77.2}, "principal_values_in_HSE06_MHz": [-226, 37.7, 32.4], "axis_of_b_in_HSE06": "1.00 0.00 -0.01", "quadrupole_coupling_eQVzz/h_MHz": {"HSE06": -14.0, "DD-PBE0": -14.0, "r²SCAN": -14.1, "PBEsol": -13.6}, "η_in_HSE06": 1.0}, {"nucleus": "¹⁷O", "count": 1, "place_Å": "1.68 1.64 -1.84", "from_the_nearest_atom_with_the_most_spin_Å": 1.31, "neighbours": "1 O at 1.31 Å and 2 In at 2.44 to 2.47 Å", "spin_on_each_atom": {"HSE06": 0.462, "DD-PBE0": 0.462, "r²SCAN": 0.452, "PBEsol": 0.435}, "spin_in_its_sphere_in_HSE06": {"s": 0.009, "p": 0.385}, "isotropic_a_MHz": {"HSE06": -48.0, "DD-PBE0": -45.7, "r²SCAN": -68.9, "PBEsol": -24.0}, "core's_part_of_a_in_HSE06_MHz": 67.8, "axial_b_MHz": {"HSE06": -81.5, "DD-PBE0": -81.3, "r²SCAN": -79.4, "PBEsol": -73.4}, "principal_values_in_HSE06_MHz": [-211, 36.1, 30.8], "axis_of_b_in_HSE06": "1.00 -0.01 0.01", "quadrupole_coupling_eQVzz/h_MHz": {"HSE06": -14.0, "DD-PBE0": -13.9, "r²SCAN": -14.0, "PBEsol": -13.4}, "η_in_HSE06": 0.91}, {"nucleus": "¹¹⁵In", "count": 1, "place_Å": "2.84 1.09 -3.91", "from_the_nearest_atom_with_the_most_spin_Å": 3.28, "neighbours": "6 O at 2.13 to 2.44 Å", "spin_on_each_atom": {"HSE06": -0.001, "DD-PBE0": -0.001, "r²SCAN": -0.001, "PBEsol": -0.001}, "spin_in_its_sphere_in_HSE06": {"s": -0.001, "p": -0.001, "d": 0.001}, "isotropic_a_MHz": {"HSE06": -32.4, "DD-PBE0": -31.8, "r²SCAN": -39.0, "PBEsol": -36.8}, "axial_b_MHz": {"HSE06": 0.74, "DD-PBE0": 0.76, "r²SCAN": 0.59, "PBEsol": 0.84}, "principal_values_in_HSE06_MHz": [-33.4, -32.8, -30.9], "axis_of_b_in_HSE06": "-0.25 -0.06 0.97", "quadrupole_coupling_eQVzz/h_MHz": {"HSE06": 211, "DD-PBE0": 210, "r²SCAN": 197, "PBEsol": 195}, "η_in_HSE06": 0.38}, {"nucleus": "¹¹⁵In", "count": 1, "place_Å": "2.79 1.21 1.26", "from_the_nearest_atom_with_the_most_spin_Å": 2.45, "neighbours": "6 O at 2.13 to 2.45 Å", "spin_on_each_atom": {"HSE06": -0.001, "DD-PBE0": -0.001, "r²SCAN": -0.002, "PBEsol": -0.001}, "spin_in_its_sphere_in_HSE06": {"s": -0.001, "p": -0.001, "d": 0.001}, "isotropic_a_MHz": {"HSE06": -32.0, "DD-PBE0": -31.4, "r²SCAN": -38.0, "PBEsol": -35.7}, "axial_b_MHz": {"HSE06": 0.6, "DD-PBE0": 0.62, "r²SCAN": 0.43, "PBEsol": 0.72}, "principal_values_in_HSE06_MHz": [-32.9, -32.3, -30.8], "axis_of_b_in_HSE06": "0.21 -0.03 0.98", "quadrupole_coupling_eQVzz/h_MHz": {"HSE06": 229, "DD-PBE0": 228, "r²SCAN": 214, "PBEsol": 212}, "η_in_HSE06": 0.44}, {"nucleus": "¹¹⁵In", "count": 1, "place_Å": "2.87 3.79 -1.57", "from_the_nearest_atom_with_the_most_spin_Å": 3.33, "neighbours": "6 O at 2.10 to 2.47 Å", "spin_on_each_atom": {"HSE06": -0.001, "DD-PBE0": -0.001, "r²SCAN": -0.001, "PBEsol": 0.0}, "spin_in_its_sphere_in_HSE06": {"s": -0.001, "p": -0.001, "d": 0.001}, "isotropic_a_MHz": {"HSE06": -30.5, "DD-PBE0": -30.0, "r²SCAN": -33.7, "PBEsol": -29.2}, "axial_b_MHz": {"HSE06": 0.69, "DD-PBE0": 0.72, "r²SCAN": 0.51, "PBEsol": 0.79}, "principal_values_in_HSE06_MHz": [-31.8, -30.6, -29.1], "quadrupole_coupling_eQVzz/h_MHz": {"HSE06": 285, "DD-PBE0": 284, "r²SCAN": 269, "PBEsol": 267}, "η_in_HSE06": 0.21}, {"nucleus": "¹¹⁵In", "count": 1, "place_Å": "2.81 -1.44 -1.04", "from_the_nearest_atom_with_the_most_spin_Å": 2.49, "neighbours": "6 O at 2.09 to 2.49 Å", "spin_on_each_atom": {"HSE06": -0.001, "DD-PBE0": -0.001, "r²SCAN": -0.001, "PBEsol": -0.001}, "spin_in_its_sphere_in_HSE06": {"s": -0.001, "p": -0.001, "d": 0.001}, "isotropic_a_MHz": {"HSE06": -30.6, "DD-PBE0": -30.1, "r²SCAN": -33.5, "PBEsol": -29.3}, "axial_b_MHz": {"HSE06": 0.62, "DD-PBE0": 0.65, "r²SCAN": 0.4, "PBEsol": 0.72}, "principal_values_in_HSE06_MHz": [-31.7, -30.7, -29.3], "quadrupole_coupling_eQVzz/h_MHz": {"HSE06": 277, "DD-PBE0": 276, "r²SCAN": 261, "PBEsol": 258}, "η_in_HSE06": 0.27}, {"nucleus": "¹⁷O", "count": 1, "place_Å": "4.10 2.50 -2.86", "from_the_nearest_atom_with_the_most_spin_Å": 3.6, "neighbours": "4 In at 2.17 to 2.23 Å", "spin_on_each_atom": {"HSE06": 0.017, "DD-PBE0": 0.018, "r²SCAN": 0.022, "PBEsol": 0.026}, "spin_in_its_sphere_in_HSE06": {"s": 0.001, "p": 0.015}, "isotropic_a_MHz": {"HSE06": -5.13, "DD-PBE0": -5.09, "r²SCAN": -6.42, "PBEsol": -4.95}, "core's_part_of_a_in_HSE06_MHz": 2.56, "axial_b_MHz": {"HSE06": -3.33, "DD-PBE0": -3.36, "r²SCAN": -4.05, "PBEsol": -4.44}, "principal_values_in_HSE06_MHz": [-11.8, -1.9, -1.7], "axis_of_b_in_HSE06": "0.92 0.25 -0.30", "quadrupole_coupling_eQVzz/h_MHz": {"HSE06": -1.11, "DD-PBE0": -1.11, "r²SCAN": -1.13, "PBEsol": -1.14}, "η_in_HSE06": 0.63}], "agreement_between_methods": {"about": "Each is against HSE06. The overlap is 1 − Σ|s − s′|/Σ(|s| + |s′|) over all atoms, and is 1 where their spins are the same. The counts and the mean are over the shells above that have a principal value of 5 MHz or more in HSE06, and the mean is of the changes' sizes, in the principal value whose axis lies nearest to that of HSE06's largest. DD-PBE0 has nearly HSE06's share of exact exchange in this host, so their agreement is little test.", "DD-PBE0": {"overlap_of_the_atoms'_spins": 1.0, "shells_with_the_same_sign_of_a": "7 of 7", "same_strongest_shell": true, "mean_change_in_the_largest_principal_value_percent": 1}, "r²SCAN": {"overlap_of_the_atoms'_spins": 0.97, "shells_with_the_same_sign_of_a": "7 of 7", "same_strongest_shell": true, "mean_change_in_the_largest_principal_value_percent": 13}, "PBEsol": {"overlap_of_the_atoms'_spins": 0.94, "shells_with_the_same_sign_of_a": "7 of 7", "same_strongest_shell": true, "mean_change_in_the_largest_principal_value_percent": 13}}, "host_crystal": {"space_group": "Ia-3", "primitive_cell_Å": ["5.0785 5.0785 5.0785", "5.0785 -5.0785 -5.0785", "-5.0785 5.0785 -5.0785"], "supercell_matrix": [[-1, 1, 0], [-1, -1, -2], [-1, -2, -1]], "nearest_image_Å": 14.4}, "run_times": ["a rough start in PBEsol or PBEsol+U, an HSE06 relaxation, and the couplings in HSE06 and then in the three other methods, in VASP (159 atoms): 9,436 s on 32 vCPUs (AMD EPYC)."]}